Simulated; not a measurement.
{"formula": "VP2O7", "space_group": "P2_1/c", "property": "Bader charges", "method": {"name": "r²SCAN+U (U = 1 eV on V), with Bader's analysis of the density", "program": "our DFT code", "known_error": "In our tests on over 100 crystals, our DFT code's and VASP's mean charges of an element differed by 0.01 e in the median, and by about 0.3 e at most, in perchlorates, where our DFT code's match a calculation with all the electrons."}, "notes": ["Sites are numbered by element in the order of the structure's list, and are given only where an element's atoms differ by 0.05 e or more.", "A Bader charge is not an oxidation state: in a salt it's usually smaller, and in an alloy it also counts how the atoms share the space.", "Our own script averages the atoms' charges, and gives any maximum of the density on a bond between two like atoms of a non-metal or metalloid to those atoms.", "The remaining notes are on the crystal's structure and ground state.", "r²SCAN+U can choose the wrong magnetic order, or give one to a crystal that really has none.", "A U can give moments to a compound with one d electron that really has none, as it does the metal SrVO₃, and VO₂, whose ions really pair."], "values": {"mean_charges_e": {"V": 2.37, "P": 3.91, "O": -1.46}, "charges_of_unlike_sites_e": {"O1": -1.39, "O2": -1.46, "O3": -1.45, "O4": -1.47, "O5": -1.43, "O6": -1.59, "O7": -1.4}, "mean_basin_volumes_Å3": {"V": 6.7, "P": 2.8, "O": 15.7}}, "structure": {"cell": {"a": 8.463, "b": 5.136, "c": 13.257, "beta": 117.74}, "sites": [["V", "4e", 0.2303, 0.2423, 0.4663], ["P", "4e", 0.1977, 0.7326, 0.6151], ["P", "4e", 0.3293, 0.7427, 0.8619], ["O", "4e", 0.0145, 0.7113, 0.1083], ["O", "4e", 0.2123, 0.0471, 0.0857], ["O", "4e", 0.2178, 0.5452, 0.3752], ["O", "4e", 0.2476, 0.5751, 0.0498], ["O", "4e", 0.2553, 0.0298, 0.3544], ["O", "4e", 0.3376, 0.7171, 0.2452], ["O", "4e", 0.4765, 0.2306, 0.0474]], "relaxed_in": "r²SCAN+U (U = 1 eV on V)", "starting_structure": "a calculated one from the Alexandria database"}, "ground_state": {"method": "r²SCAN+U", "program": "our DFT code", "energy_above_hull_meV_per_atom": 0, "magnetic_order": "antiferromagnetic"}, "notes_on_the_results": {"notes": ["The basins leave out 4% of the cell, where the density is under 0.001 electrons per bohr³."]}, "run_times": {"this_property": ["Our DFT code, r²SCAN+U single point with Bader charges (80 atoms, 40 k-points, spin-polarised): 11 min on 16 vCPUs (Intel Xeon)."]}}